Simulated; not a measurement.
{"formula": "Zr8Ni21", "space_group": "P-1", "property": "orbital make-up of the electronic states", "method": {"name": "r²SCAN, with Löwdin's projections of the states", "program": "our DFT code", "known_error": "In our tests on 61 crystals, our DFT code and VASP agreed within 0.05 eV on a centre and 1 point on a share nine times in ten, but another choice of orbitals often changes a share by 10 to 60% of itself, and typically moves a centre by 0.1 eV, or by 0.3 for an early metal's d and 0.7 for a metal's p."}, "notes": ["Our DFT code projects the states on free atoms' orbitals, made orthogonal by Löwdin's method, and our own script averages over energy, so counts and shares are approximate.", "A shell's centre is the mean energy of the middle 80% of its filled states, over all its element's atoms, and its marks are the means around their 10% and 90% points. Its count includes its share of the bonds, so a formally empty shell has one too.", "Energies are from the Fermi level, and states are counted down to −12 eV, or −17 for Zr 4d. A shell may have gaps between its marks, so its centre is a mean and needn't be a level. Weight in a distant band can pull a mark far out, and the centre too.", "Densities of states are of both spins, and are converged to about 5%, except beside narrow peaks and in dips. Those at the Fermi level are averaged over about 0.1 eV, so beside a steep edge they take in its tail.", "The rest of the states lies in shells that aren't named, such as most elements' outer s, or in no orbital, as between the atoms. Most metals' empty p shells aren't projected on, so their neighbours' counts and shares take in part of that weight."], "values": {"filled_shells": {"Zr 4d": {"electrons_per_atom": 3.2, "centre_eV": -2.79, "lower_mark_eV": -4.7, "upper_mark_eV": -0.7}, "Ni 3d": {"electrons_per_atom": 8.8, "centre_eV": -2.03, "lower_mark_eV": -3.5, "upper_mark_eV": -0.7}}, "states_at_the_fermi_level_per_eV_per_atom": 0.67, "mean_states_per_eV_per_atom_in_ranges_from_the_fermi_level": {"−1.5 to 0 eV": 1.7, "−0.3 to 0 eV": 0.69, "0 to 0.3 eV": 0.66, "0 to 1.5 eV": 0.62}, "shares_at_the_fermi_level_percent": {"Ni 3d": 56, "Zr 4d": 27, "the rest": 17}, "states_at_the_fermi_level_per_eV_per_atom_of_its_element": {"Zr 4d": 0.67, "Ni 3d": 0.52}}, "structure": {"cell": {"a": 6.401, "b": 8.022, "c": 8.492, "alpha": 75.36, "beta": 68.03, "gamma": 75.18}, "sites": [["Zr", "2i", 0.0694, 0.9052, 0.3145], ["Zr", "2i", 0.2459, 0.5575, 0.608], ["Zr", "2i", 0.2503, 0.4363, 0.034], ["Zr", "2i", 0.4342, 0.9626, 0.7514], ["Ni", "1a", 0, 0, 0], ["Ni", "2i", 0.0972, 0.7597, 0.8479], ["Ni", "2i", 0.0983, 0.2789, 0.8471], ["Ni", "2i", 0.1202, 0.5555, 0.3478], ["Ni", "2i", 0.1359, 0.2137, 0.3431], ["Ni", "2i", 0.2871, 0.8811, 0.5314], ["Ni", "2i", 0.3024, 0.2447, 0.5425], ["Ni", "2i", 0.3166, 0.0989, 0.0352], ["Ni", "2i", 0.3163, 0.7453, 0.0471], ["Ni", "2i", 0.4849, 0.3815, 0.2467], ["Ni", "2i", 0.4851, 0.708, 0.2734]], "relaxed_in": "r²SCAN", "starting_structure": "a calculated one from the Materials Project"}, "ground_state": {"method": "r²SCAN", "program": "our DFT code", "energy_above_hull_meV_per_atom": 31, "magnetic_order": "none"}, "notes_on_the_results": {"notes": ["Within 1.5 eV of the Fermi level the density of states, per eV and atom and averaged over about 0.1 eV, is highest (2.81) at −1.20 eV. Within 1.5 eV of the Fermi level it is lowest (0.52) at the upper end of that range."]}, "run_times": {"this_property": ["Our DFT code, r²SCAN single point with density of states (29 atoms, 150 k-points, 891-point k-mesh for the density of states): 7.7 min on 16 vCPUs (AMD EPYC)."]}}